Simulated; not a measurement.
{"formula": "BaTaNbS6", "space_group": "P3", "property": "effective masses", "method": {"name": "r²SCAN+rVV10 without spin–orbit coupling or phonons, as the bare bands' conductivity masses, averaged over each edge's carriers at 300 K", "program": "The DFT code and BoltzTraP2 26.3.1", "known_error": "In our tests against HSE06 with spin–orbit coupling, r²SCAN's mean masses were 8% off for the electrons of 12 semiconductors and 13% off for the holes of nine, which were mostly too light."}, "notes": ["A carrier's mass is the harmonic mean over directions.", "The distance to the next band is the least at one k-point, among the states within 0.1 eV of the edge.", "Spin–orbit coupling on its heavy atoms can change the masses markedly.", "Spin–orbit coupling splits a degenerate valence top, and can make the holes' density-of-states mass lighter.", "The remaining notes are on the crystal's structure and ground state.", "The gap in r²SCAN+rVV10 is typically 20 to 30% too narrow, by our tests."], "caution": "The crystal's structure or ground state is in some doubt; see the notes after the results.", "values": {"electron_mass_mₑ": 1.4, "electron_masses_by_direction_mₑ": {"in the ab plane": 1.3, "along c": 1.8}, "electron_density_of_states_mass_mₑ": 3.3, "effective_density_of_conduction_states_at_300_K_per_cm3": 1.5e+20, "conduction_bottom_at": "M", "distance_to_the_next_conduction_band_eV": 0.22, "hole_mass_mₑ": 1.3, "hole_masses_by_direction_mₑ": {"in the ab plane": 1.1, "along c": 2.6}, "hole_density_of_states_mass_mₑ": 2.5, "effective_density_of_valence_states_at_300_K_per_cm3": 1e+20, "valence_top_at": "Γ", "distance_to_the_next_valence_band_eV": 0.0}, "structure": {"cell": {"a": 6.335, "c": 6.305}, "sites": [["Ba", "1a", 0, 0, 0], ["Ta", "1b", "1/3", "2/3", 0.3879], ["Nb", "1c", "2/3", "1/3", 0.4125], ["S", "3d", 0.0043, 0.3545, 0.6054], ["S", "3d", 0.478, 0.4741, 0.1413]], "relaxed_in": "r²SCAN+rVV10", "starting_structure": "a calculated one from the Alexandria database"}, "ground_state": {"method": "r²SCAN+rVV10", "program": "dft", "energy_above_hull_meV_per_atom": 69, "magnetic_order": "none"}, "notes_on_the_results": {"notes": ["Two bands meet at the valence top, to within 5 meV.", "The remaining notes are on the crystal's structure and ground state.", "The crystal's relaxation moved far from the starting structure."]}, "run_times": {"this_property": ["r²SCAN+rVV10 single point with band energies, 2 runs (9 atoms, 4×4×4 k-mesh): 18 s (bands at 28 k-points) and 21 s (bands at 55 k-points) on 4 vCPUs (AMD EPYC).", "r²SCAN+rVV10 single point with band energies, 4 runs (9 atoms, 4×4×4 k-mesh): from 11 s (bands at 259 k-points) to 16 s (bands at 320 k-points) on 16 vCPUs (AMD EPYC), summing to 57 s.", "BoltzTraP2, band interpolation and Boltzmann transport (9 atoms, 7 bands, 592 irreducible k-points): 36 s on 4 vCPUs (AMD EPYC).", "Together these used 20 vCPU-minutes."]}}